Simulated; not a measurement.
{"formula": "WNiP", "space_group": "P-62m", "property": "plasma frequency and Fermi velocity", "method": {"name": "r²SCAN", "program": "The DFT code and BoltzTraP2 26.3.1", "known_error": "In our tests on 28 metals, its plasma frequencies missed the measured ones by 13% in the median and were mostly too high, most of all in the magnets Fe and FeSn, at 1.7 and 2.6 times the measured."}, "notes": ["BoltzTraP2 interpolated the bands from 171 irreducible k-points. The sums over the Fermi surface are at 300 K, without spin–orbit coupling. The plasma frequency is Drude's, unscreened. All electrons are taken to have one mean free path λ, which isn't calculated. Correlations that make electrons heavier are left out."], "caution": "The crystal's structure or ground state is in some doubt; see the notes after the results.", "structure": {"cell": {"a": 5.791, "c": 3.769}, "sites": [["W", "3f", 0.4144, 0, 0], ["Ni", "3g", 0.7473, 0, 0.5], ["P", "1a", 0, 0, 0], ["P", "2d", "1/3", "2/3", 0.5]], "relaxed_in": "r²SCAN", "starting_structure": "a calculated one from the Materials Project"}, "values": {"plasma_frequency_eV": 2.9, "rms_fermi_velocity_1e5_m_per_s": 2.12, "resistivity_times_mean_free_path_1e-16_ohm_m2": 15.7, "lowest_plasma_frequency_eV": 2.87, "highest_plasma_frequency_eV": 2.97, "resistivity_times_mean_free_path_along_best_axis_1e-16_ohm_m2": 15.5, "resistivity_times_mean_free_path_along_worst_axis_1e-16_ohm_m2": 16.2}, "ground_state": {"method": "r²SCAN", "program": "dft", "energy_above_hull_meV_per_atom": 52, "magnetic_order": "none"}, "notes_on_the_results": {"notes": ["The plasma frequency is 2.87 eV in the ab plane and 2.97 along c, with a root mean square of 2.90.", "The resistivity times λ is 15.5 × 10⁻¹⁶ Ω m² in the ab plane and 16.2 along c, with a harmonic mean of 15.7.", "The remaining notes are on the crystal's structure and ground state.", "Learned potentials relaxed some other structures of this formula and put them higher, and DFT didn't calculate them, so one may still be lower."]}, "run_times": {"this_property": ["r²SCAN single point with band energies, 2 runs (9 atoms, 539 k-points): 35 s (bands at 70 k-points) and 65 s (bands at 171 k-points) on 4 vCPUs (Intel Xeon).", "r²SCAN single point with band energies (9 atoms, 539 k-points, bands at 320 k-points): 16 s on 16 vCPUs (AMD EPYC).", "BoltzTraP2, band interpolation and Boltzmann transport, 2 runs (9 atoms, 6 bands): 2 s (70 irreducible k-points) and 2 s (171 irreducible k-points) on 4 vCPUs (AMD EPYC).", "Together these used 11 vCPU-minutes."]}}